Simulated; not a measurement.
{"material": "monolayer GaTe on Zn(0001)", "family": "contacts to monolayer semiconductors", "design": {"channel": "GaTe", "contact": "Zn", "face": null}, "system": "monolayer GaTe on Zn(0001)", "channel": "GaTe", "contact": "Zn", "contact_structure": "hcp", "contact_face": "(0001)", "method": "One unstrained sheet on a slab of the contact, relaxed in r²SCAN+rVV10 by our DFT code, with 0.1 eV of Gaussian smearing, from a structure that the learned potential PET-MAD had chosen and relaxed. The free sheet's HSE06 band edges, with spin–orbit shifts from r²SCAN in VASP, are placed by the electrostatic potential at the sheet's innermost atoms. The values are the cells' weighted mean.", "check_against_measurements": {"summary": "Against published spectra of 18 monolayers on clean conductors (such as those of Bruix et al.), hole barriers were 0.20 eV off (root mean square, and 0.64 at worst), and the change from one channel to another 0.13 eV off, while three monolayer transistors' electron barriers (Xing et al. and Liu et al.) were 0.16 to 0.63 eV under the calculated ones. The change from one contact to another is much less sure: in those spectra it was 0.23 eV off, no better than predicting no change (0.20), and in devices, mostly of thicker flakes that were calculated as one sheet, it was 0.34 eV off against 0.42, a gain that rests on one laboratory's series, with only 5 of 14 large calculated changes measured at half their size or more. One more measured contact gave no result, as its relaxation didn't settle. A later comparison, with one spectrum each of MoSSe, WSSe, PtTe₂, phosphorene, arsenene and PbI₂ (such as that of Sakano et al.), was worse: their hole barriers were 0.38 eV off (0.73 for phosphorene), and a change of channel 0.41 eV, against 0.73 for predicting none. Beyond those, only the dichalcogenides of Mo and W, PtSe₂, InSe and GaSe were compared. The other properties, the metallic compounds and most of the other contacts weren't.", "properties": {"electron barrier": {"bar": "missed, with an error of 0.23 eV in a change of contact in spectra, against 0.20 for predicting no change, though it met the bar in devices and, over all the spectra, for a change of channel", "least_change_taken_as_resolved": "0.45 eV"}, "hole barrier": {"bar": "missed, with an error of 0.23 eV in a change of contact in spectra, against 0.20 for predicting no change, though it met the bar in devices and, over all the spectra, for a change of channel", "least_change_taken_as_resolved": "0.45 eV"}}, "failed": {"a barrier's change between two contacts, against spectra": "an error in a change of 0.23 eV, against a bar of 0.40 and 0.20 for predicting no change, though it beat that against devices"}}, "limits": "This is an ideal, clean and static contact to an undoped sheet, unlike a metal that is evaporated straight onto one. The free sheet's edges are moved rigidly, which leaves out the contact's screening of the gap and the mixing of their states. Barriers read from transistors can be far lower. Only pure Fe, Co and Ni have spin, and no charge density wave is looked for, though a contact's free top layer can relax into one. The sheet can shift one thin slab's work function by up to about 0.3 eV.", "definitions": "The electron barrier is the sheet's conduction edge less the Fermi level, and the hole barrier the Fermi level less its valence edge. The spacing is between the two facing planes of atoms. The work of separation parts the two without letting either relax.", "free_sheet": {"structure": "GaSe type", "lattice_A": [4.064, 4.064], "ionisation_energy_eV": 5.626, "electron_affinity_eV": 3.504}, "values": {"electron_barrier_eV": 0.683, "hole_barrier_eV": 1.439, "work_function_of_slab_underside_eV": 4.398, "vacuum_level_change_on_adding_sheet_eV": -0.203, "rigid_work_of_separation_J_per_m2": 0.332, "spacing_between_outer_planes_A": 3.441}, "cells": [{"contact_thickness": "4 planes", "contact_strains": [0.0187, 0.0187], "area_A2": 42.91, "weight": 0.5, "values": {"electron_barrier_eV": 0.685, "hole_barrier_eV": 1.437, "work_function_of_slab_underside_eV": 4.409, "vacuum_level_change_on_adding_sheet_eV": -0.212, "rigid_work_of_separation_J_per_m2": 0.339, "spacing_between_outer_planes_A": 3.43}, "largest_force_eV_per_A": 0.028, "structure_from_learned_potential": {"cell_A": [[-0.0, 7.039, 0.0], [-6.096, -3.519, 0.0], [0.0, 0.0, 29.433]], "symbols": ["Ga", "Ga", "Te", "Te", "Ga", "Ga", "Te", "Te", "Ga", "Ga", "Te", "Te", "Zn", "Zn", "Zn", "Zn", "Zn", "Zn", "Zn", "Zn", "Zn", "Zn", "Zn", "Zn", "Zn", "Zn", "Zn", "Zn", "Zn", "Zn", "Zn", "Zn", "Zn", "Zn", "Zn", "Zn", "Zn", "Zn", "Zn", "Zn"], "positions_A": [[-8.542, 1.685, 21.163], [-8.543, 1.67, 18.737], [-8.541, 4.03, 22.433], [-8.544, 4.023, 17.466], [-4.476, 1.683, 21.164], [-4.485, 1.682, 18.739], [-4.477, 4.03, 22.43], [-4.476, 4.022, 17.455], [-6.511, 5.201, 21.161], [-6.504, 5.2, 18.736], [-6.509, 7.548, 22.428], [-6.508, 7.543, 17.457], [-0.013, 0.004, 14.071], [-0.881, 2.511, 14.069], [-2.614, 0.506, 14.342], [-4.35, -1.496, 14.077], [-1.747, 5.039, 14.056], [-3.483, 3.01, 14.101], [-5.216, 1.006, 14.082], [-1.451, -0.503, 11.698], [-2.322, 2.011, 11.698], [-4.064, 0.0, 11.698], [-5.806, -2.011, 11.698], [-3.193, 4.525, 11.698], [-4.935, 2.514, 11.698], [-0.58, 4.022, 11.698], [0.0, 0.0, 9.374], [-0.871, 2.514, 9.374], [-2.612, 0.503, 9.374], [-4.354, -1.508, 9.374], [-1.742, 5.028, 9.374], [-3.483, 3.017, 9.374], [-5.225, 1.006, 9.374], [-1.451, -0.503, 7.0], [-2.322, 2.011, 7.0], [-4.064, 0.0, 7.0], [-5.806, -2.011, 7.0], [-3.193, 4.525, 7.0], [-4.935, 2.514, 7.0], [-0.58, 4.022, 7.0]]}, "structure_after_dft": {"cell_A": [[-0.0, 7.039, 0.0], [-6.096, -3.519, 0.0], [0.0, 0.0, 29.433]], "symbols": ["Ga", "Ga", "Te", "Te", "Ga", "Ga", "Te", "Te", "Ga", "Ga", "Te", "Te", "Zn", "Zn", "Zn", "Zn", "Zn", "Zn", "Zn", "Zn", "Zn", "Zn", "Zn", "Zn", "Zn", "Zn", "Zn", "Zn", "Zn", "Zn", "Zn", "Zn", "Zn", "Zn", "Zn", "Zn", "Zn", "Zn", "Zn", "Zn"], "positions_A": [[-8.542, 1.684, 21.154], [-8.543, 1.682, 18.726], [-8.543, 4.025, 22.424], [-8.548, 4.026, 17.45], [-4.477, 1.676, 21.158], [-4.479, 1.677, 18.73], [-4.48, 4.027, 22.411], [-4.482, 4.025, 17.462], [-6.518, 5.197, 21.155], [-6.517, 5.199, 18.726], [-6.512, 7.544, 22.415], [-6.511, 7.546, 17.455], [-0.004, -0.006, 14.003], [-0.871, 2.508, 14.004], [-2.613, 0.498, 14.144], [-4.358, -1.504, 14.008], [-1.747, 5.026, 13.998], [-3.477, 3.012, 14.008], [-5.222, 1.008, 14.012], [-1.451, -0.503, 11.687], [-2.322, 2.011, 11.687], [-4.064, 0.0, 11.687], [-5.806, -2.011, 11.687], [-3.193, 4.525, 11.687], [-4.935, 2.514, 11.687], [-0.58, 4.022, 11.687], [0.0, 0.0, 9.404], [-0.871, 2.514, 9.404], [-2.612, 0.503, 9.404], [-4.354, -1.508, 9.404], [-1.742, 5.028, 9.404], [-3.483, 3.017, 9.404], [-5.225, 1.006, 9.404], [-1.451, -0.503, 7.077], [-2.322, 2.011, 7.077], [-4.064, 0.0, 7.077], [-5.806, -2.011, 7.077], [-3.193, 4.525, 7.077], [-4.935, 2.514, 7.077], [-0.58, 4.022, 7.077]]}}, {"contact_thickness": "5 planes", "contact_strains": [0.0187, 0.0187], "area_A2": 42.91, "weight": 0.5, "values": {"electron_barrier_eV": 0.682, "hole_barrier_eV": 1.441, "work_function_of_slab_underside_eV": 4.386, "vacuum_level_change_on_adding_sheet_eV": -0.193, "rigid_work_of_separation_J_per_m2": 0.324, "spacing_between_outer_planes_A": 3.452}, "largest_force_eV_per_A": 0.027, "structure_from_learned_potential": {"cell_A": [[-0.0, 7.039, 0.0], [-6.096, -3.519, 0.0], [0.0, 0.0, 31.686]], "symbols": ["Ga", "Ga", "Te", "Te", "Ga", "Ga", "Te", "Te", "Ga", "Ga", "Te", "Te", "Zn", "Zn", "Zn", "Zn", "Zn", "Zn", "Zn", "Zn", "Zn", "Zn", "Zn", "Zn", "Zn", "Zn", "Zn", "Zn", "Zn", "Zn", "Zn", "Zn", "Zn", "Zn", "Zn", "Zn", "Zn", "Zn", "Zn", "Zn", "Zn", "Zn", "Zn", "Zn", "Zn", "Zn", "Zn"], "positions_A": [[-8.534, 1.688, 23.416], [-8.535, 1.672, 20.99], [-8.533, 4.032, 24.686], [-8.536, 4.027, 19.722], [-4.469, 1.686, 23.418], [-4.478, 1.686, 20.994], [-4.47, 4.033, 24.683], [-4.468, 4.026, 19.708], [-6.503, 5.204, 23.415], [-6.494, 5.204, 20.989], [-6.502, 7.551, 24.682], [-6.5, 7.547, 19.71], [-0.014, 0.004, 16.323], [-0.882, 2.51, 16.32], [-2.615, 0.505, 16.604], [-4.351, -1.496, 16.331], [-1.748, 5.039, 16.308], [-3.482, 3.009, 16.352], [-5.216, 1.007, 16.336], [-1.451, -0.503, 13.958], [-2.322, 2.011, 13.958], [-4.064, 0.0, 13.958], [-5.806, -2.011, 13.958], [-3.193, 4.525, 13.958], [-4.935, 2.514, 13.958], [-0.58, 4.022, 13.958], [0.0, 0.0, 11.658], [-0.871, 2.514, 11.658], [-2.612, 0.503, 11.658], [-4.354, -1.508, 11.658], [-1.742, 5.028, 11.658], [-3.483, 3.017, 11.658], [-5.225, 1.006, 11.658], [-1.451, -0.503, 9.366], [-2.322, 2.011, 9.366], [-4.064, 0.0, 9.366], [-5.806, -2.011, 9.366], [-3.193, 4.525, 9.366], [-4.935, 2.514, 9.366], [-0.58, 4.022, 9.366], [0.0, 0.0, 7.0], [-0.871, 2.514, 7.0], [-2.612, 0.503, 7.0], [-4.354, -1.508, 7.0], [-1.742, 5.028, 7.0], [-3.483, 3.017, 7.0], [-5.225, 1.006, 7.0]]}, "structure_after_dft": {"cell_A": [[-0.0, 7.039, 0.0], [-6.096, -3.519, 0.0], [0.0, 0.0, 31.686]], "symbols": ["Ga", "Ga", "Te", "Te", "Ga", "Ga", "Te", "Te", "Ga", "Ga", "Te", "Te", "Zn", "Zn", "Zn", "Zn", "Zn", "Zn", "Zn", "Zn", "Zn", "Zn", "Zn", "Zn", "Zn", "Zn", "Zn", "Zn", "Zn", "Zn", "Zn", "Zn", "Zn", "Zn", "Zn", "Zn", "Zn", "Zn", "Zn", "Zn", "Zn", "Zn", "Zn", "Zn", "Zn", "Zn", "Zn"], "positions_A": [[-8.536, 1.686, 23.422], [-8.537, 1.684, 20.994], [-8.537, 4.027, 24.692], [-8.542, 4.029, 19.722], [-4.47, 1.678, 23.425], [-4.474, 1.68, 20.998], [-4.474, 4.029, 24.677], [-4.476, 4.028, 19.732], [-6.512, 5.199, 23.422], [-6.51, 5.203, 20.993], [-6.506, 7.546, 24.682], [-6.505, 7.55, 19.724], [-0.002, -0.006, 16.246], [-0.87, 2.508, 16.248], [-2.611, 0.497, 16.416], [-4.355, -1.505, 16.25], [-1.744, 5.026, 16.244], [-3.477, 3.011, 16.254], [-5.22, 1.006, 16.257], [-1.451, -0.503, 13.907], [-2.322, 2.011, 13.907], [-4.064, 0.0, 13.907], [-5.806, -2.011, 13.907], [-3.193, 4.525, 13.907], [-4.935, 2.514, 13.907], [-0.58, 4.022, 13.907], [0.0, 0.0, 11.658], [-0.871, 2.514, 11.658], [-2.612, 0.503, 11.658], [-4.354, -1.508, 11.658], [-1.742, 5.028, 11.658], [-3.483, 3.017, 11.658], [-5.225, 1.006, 11.658], [-1.451, -0.503, 9.417], [-2.322, 2.011, 9.417], [-4.064, 0.0, 9.417], [-5.806, -2.011, 9.417], [-3.193, 4.525, 9.417], [-4.935, 2.514, 9.417], [-0.58, 4.022, 9.417], [0.0, 0.0, 7.075], [-0.871, 2.514, 7.075], [-2.612, 0.503, 7.075], [-4.354, -1.508, 7.075], [-1.742, 5.028, 7.075], [-3.483, 3.017, 7.075], [-5.225, 1.006, 7.075]]}}], "run_times": ["starting structure from the learned potential PET-MAD, 2 runs (40 to 47 atoms): 21 to 32 s each on 16 vCPUs (AMD EPYC).", "r²SCAN+rVV10 relaxation in our DFT code, 2 runs (40 to 47 atoms): 116 to 200 s each on 16 vCPUs (AMD EPYC).", "r²SCAN+rVV10 single point in our DFT code, 2 runs (40 to 47 atoms): 183 to 267 s each on 16 vCPUs (Intel Xeon).", "r²SCAN+rVV10 single points on the whole and its two parts in our DFT code, 2 runs (40 to 47 atoms): 99 to 239 s each on 16 vCPUs (AMD EPYC, Intel Xeon)."]}